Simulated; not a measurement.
{"formula": "Ba6Pd2TlBr3", "space_group": "C2/m", "property": "relaxed structure and formation energy", "method": {"name": "r²SCAN+rVV10", "program": "our DFT code"}, "notes": ["A learned potential took the relaxation's first steps, and DFT finished it. No distortion of lower symmetry was looked for, except any that an order of spins or orbitals brings, so the crystal may be unstable against one.", "The values with spin–orbit coupling rest on a further run, with no atom moved. All the others leave it out. In our tests on six compounds, our DFT code and VASP differed by 0.01 eV per atom on average in the coupling's effect on the formation energy.", "The hull is built from a list of measured and predicted phases of these elements, in the same method. Most of those were relaxed by a learned potential and then loosely by DFT, which in a few left the potential's cell as it was.", "In our tests the cohesive energies of 22 transition metals missed by 0.4 eV per atom on average, and a compound carries its elements' errors in proportion.", "Without spin–orbit coupling, which lowers free atoms of Tl, Pb, Bi and Po, the cohesive energy is too high.", "The states at the Fermi level are averaged over about 0.1 eV.", "A label such as Ba1 counts that element's sites, in the structure's order.", "The formation energy is relative to bcc Ba, fcc Pd (ferromagnetic in r²SCAN+rVV10, unlike the real metal; the moments lower that metal by about 10 meV per Pd atom), hcp Tl and solid Br₂.", "Our list of phases has no other structure of this formula, so none was compared."], "values": {"formation_energy_eV_per_atom": -1.216, "energy_above_hull_meV_per_atom": 52, "cohesive_energy_eV_per_atom": 3.64, "band_gap_eV": 0.0, "states_at_fermi_level_per_eV_per_atom": 0.48, "unenhanced_sommerfeld_coefficient_mJ_per_K2_per_mol_of_atoms": 1.13, "density_g_per_cm3": 5.37, "volume_Å3_per_atom": 38.13, "magnetic_order": "none", "formation_energy_with_spin_orbit_eV_per_atom": -1.23, "band_gap_with_spin_orbit_eV": 0.0, "states_at_fermi_level_with_spin_orbit_per_eV_per_atom": 0.52, "dimensions_of_bonding": 3, "is_polar": false, "nearest_neighbours_Å": {"Ba–Pd": 3.16, "Ba–Tl": 3.35, "Ba–Br": 3.37}, "neighbours": {"Ba1": "2 Pd at 3.21 Å, 1 Tl at 3.35 Å and 3 Br (1 at 3.42 and 2 at 3.57 Å)", "Ba2": "3 Pd (1 at 3.16 and 2 at 3.18 Å) and 3 Br (2 at 3.56 and 1 at 3.60 Å)", "Ba3": "1 Pd at 3.22 Å, 3 Br (2 at 3.37 and 1 at 3.53 Å) and 2 Tl at 3.38 Å", "Pd": "6 Ba at 3.16 to 3.22 Å [octahedron, angles 87 to 94°]", "Tl": "6 Ba (2 at 3.35 and 4 at 3.38 Å) [octahedron, angles 85 to 95°]", "Br1": "6 Ba (4 at 3.37 and 2 at 3.60 Å) [BrBa₆ octahedron, angles 80 to 100°]", "Br2": "6 Ba at 3.42 to 3.57 Å [BrBa₆ octahedron, angles 79 to 100°]"}, "lowest_mixture_of_other_formulas": [{"formula": "Ba5Pd2Tl", "space_group": "I4/mcm", "share_of_atoms": 0.5, "formation_energy_eV_per_atom": -0.479, "structure_is_from": "Alexandria"}, {"formula": "BaBr2", "space_group": "Pnma", "share_of_atoms": 0.375, "formation_energy_eV_per_atom": -2.556, "structure_is_from": "the Materials Project"}, {"formula": "BaPd", "space_group": "P6_3/mmc", "share_of_atoms": 0.083, "formation_energy_eV_per_atom": -0.565, "structure_is_from": "the Materials Project"}, {"formula": "BaTl", "space_group": "Cmcm", "share_of_atoms": 0.042, "formation_energy_eV_per_atom": -0.551, "structure_is_by_analogy": true}], "energy_above_that_mixture_meV_per_atom": 52}, "structure": {"cell": {"a": 21.281, "b": 4.561, "c": 9.946, "beta": 108.58}, "sites": [["Ba", "4i", 0.1661, 0, 0.1044], ["Ba", "4i", 0.1763, 0, 0.5605], ["Ba", "4i", 0.4916, 0, 0.7434], ["Pd", "4i", 0.3329, 0, 0.6672], ["Tl", "2a", 0, 0, 0], ["Br", "2c", 0, 0, 0.5], ["Br", "4i", 0.334, 0, 0.1722]], "relaxed_in": "r²SCAN+rVV10", "before_relaxation": {"source": "a calculated one from the Alexandria database", "space_group": "C2/m", "cell": {"a": 21.741, "b": 4.634, "c": 10.162, "beta": 108.54}, "sites": [["Ba", "4i", 0.1657, 0, 0.1072], ["Ba", "4i", 0.1774, 0, 0.5614], ["Ba", "4i", 0.4904, 0, 0.7434], ["Pd", "4i", 0.3331, 0, 0.6665], ["Tl", "2a", 0, 0, 0], ["Br", "2c", 0, 0, 0.5], ["Br", "4i", 0.3331, 0, 0.1709]]}}, "notes_on_the_results": {"notes": ["Through its 3 Br, each Ba shares edges with 3 Ba, and corners with 9 Ba (Ba–Br–Ba 79 to 180°). That count leaves out Pd and Tl.", "No moments survive from a start with parallel spins. The first, coarse run had moments, which died in the relaxation."], "on_the_method": {"known_error": "On compounds with a large volume per atom in our tests, it missed measured formation enthalpies by 0.06 eV per atom and volumes by 1.7% on average. Its competing phases and elements may have used any of our builds. Put on one zero, their energies agreed within 0.13 meV per atom in nine of ten, but about one magnetic run in fifty ended in another state."}}, "run_times": {"relaxation_and_ground_state": ["The learned potential PET-MAD, first guess at the structure, which DFT may not use (12 atoms): 9 s on 4 vCPUs (AMD EPYC).", "Our DFT code, r²SCAN+rVV10 single point (12 atoms, 24 k-points, spin-polarised): 44 s on 4 vCPUs (Intel Xeon).", "Our DFT code, r²SCAN+rVV10 single point, 2 runs (12 atoms, 80 k-points, light settings): 7 s and 11 s (spin-polarised) on 16 vCPUs (Intel Xeon).", "Our DFT code, r²SCAN+rVV10 relaxation, 2 runs (12 atoms): 14 s (192 k-points, 2 steps) and 51 s (96 k-points, spin-polarised, 6 steps) on 16 vCPUs (Intel Xeon).", "Our DFT code, r²SCAN+rVV10 single point with band energies (12 atoms, 108 k-points, bands at 178 k-points): 12 s on 16 vCPUs (AMD EPYC).", "Our DFT code, r²SCAN+rVV10 single point with density of states (12 atoms, 60 k-points, 480-point k-mesh for the density of states): 21 s on 16 vCPUs (Intel Xeon).", "Our DFT code, r²SCAN+rVV10+SOC single point with density of states (12 atoms, 60 k-points, 480-point k-mesh for the density of states): 54 s on 16 vCPUs (Intel Xeon).", "Together these used 49 vCPU-minutes."]}}